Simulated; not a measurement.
{"formula": "BaSn2O3", "space_group": "C2/c", "property": "surface energy and band edges", "of": {"face": "(1 1 1)", "termination": "Sn, with Ba at 0.21 Å beneath it as cut"}, "method": {"name": "r²SCAN on a slab, with HSE06 for the band edges that are marked so", "program": "dft", "known_error": "In our tests on ten faces, ionisation energies were on average 0.4 eV off in HSE06 and 0.8 in r²SCAN, and up to 1.1 and 1.7 too low (MgO), and seven faces' affinities 0.3 and 0.4 eV off on average, and up to 0.9 and 1.2; the surface energy is untested."}, "notes": ["The cut breaks 6.8 Ba–O (2.70 to 3.11 Å) bonds per nm², for the two new faces together.", "The slab is bare and stoichiometric. A learned potential (PET-OMat) chose its cut and starting positions, from which r²SCAN relaxed it, with its middle held. A reconstruction may have been missed.", "The values leave out spin–orbit coupling.", "The remaining notes are on the crystal's structure and ground state.", "The gap in r²SCAN is typically 20 to 30% too narrow, by our tests."], "structure": {"cell": {"a": 5.69, "b": 10.822, "c": 8.15, "beta": 90.79}, "sites": [["Ba", "4e", 0, 0.0126, 0.25], ["Sn", "8f", 0.0063, 0.3238, 0.5065], ["O", "4e", 0, 0.6283, 0.25], ["O", "8f", 0.1341, 0.1419, 0.5191]], "relaxed_in": "r²SCAN", "starting_structure": "a calculated one from the Open Quantum Materials Database", "slab": {"atoms": 60, "thickness_A": 21.3, "surface_cell": {"a": 6.11, "b": 10.0, "gamma": 105.7}}}, "values": {"surface_energy_J_per_m2": 0.3, "ionisation_energy_eV": 3.91, "electron_affinity_eV": 2.53, "ionisation_energy_hse06_eV": 4.08, "electron_affinity_hse06_eV": 2.36, "gap_at_face_eV": 1.37, "tensile_surface_stress_averaged_over_directions_N_per_m": 0.4, "outer_atoms_move_out_from_slab_middle_A": {"Sn": 0.0}}, "ground_state": {"method": "r²SCAN", "program": "dft", "energy_above_hull_meV_per_atom": 83, "magnetic_order": "none"}, "notes_on_the_results": {"notes": ["The remaining notes are on the crystal's structure and ground state.", "The crystal's relaxation began in space group P-1 with 12 atoms in the primitive cell, and ended within 0.03 Å of the higher symmetry of space group C2/c."]}, "run_times": {"this_property": ["The learned potential PET-OMat, first guess at the structure, which DFT may not use (12 atoms): 6 s on 4 vCPUs (AMD EPYC).", "The learned potential PET-OMat, screening and relaxations of candidate slabs, 3 runs (at most 128 atoms): from 64 s (1 face) to 5.0 min (12 faces) on 16 vCPUs (AMD EPYC), summing to 7.1 min.", "r²SCAN relaxation in a fixed cell, 8 runs (6 k-points, cell with vacuum): from 13 s (36 atoms, 4 steps) to 56 s (60 atoms, 5 steps) on 16 vCPUs, summing to 3.8 min.", "r²SCAN single point, 8 runs (cell with vacuum): from 7 s (24 atoms, 12 k-points) to 38 s (60 atoms, 8 k-points) on 16 vCPUs, summing to 2.4 min.", "r²SCAN single point, 7 runs: from 6 s (12 atoms, 60 k-points) to 16 s (36 atoms, 4 k-points, cell with vacuum) on 4 vCPUs (AMD EPYC), summing to 72 s.", "r²SCAN single point with band energies, 4 runs (cell with vacuum): from 26 s (36 atoms, 12 k-points, bands at 29 k-points) to 81 s (48 atoms, 12 k-points, bands at 20 k-points) on 16 vCPUs, summing to 4.2 min.", "r²SCAN single point with band energies, 2 runs (12 atoms, bands at 1 k-point): 6 s (32 k-points) and 10 s (75 k-points) on 4 vCPUs (AMD EPYC).", "HSE06 single point with band energies (12 atoms, 75 k-points, bands at 6 k-points): 23 s on 16 vCPUs (AMD EPYC).", "HSE06 single point, 4 runs (cell with vacuum): from 27 s (36 atoms, 4 k-points) to 75 s (24 atoms, 6 k-points) on 16 vCPUs, summing to 3.5 min.", "Together these used 5.8 vCPU-hours.", "These runs were for 4 cuts of its faces together."]}}